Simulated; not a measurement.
{"formula": "Y2Pt2Ge", "space_group": "C2/c", "property": "orbital make-up of the electronic states", "method": {"name": "r²SCAN, with Löwdin's projections of the states", "program": "our DFT code", "known_error": "In our tests on 61 crystals, our DFT code and VASP agreed within 0.05 eV on a centre and 1 point on a share nine times in ten, but another choice of orbitals often changes a share by 10 to 60% of itself, and typically moves a centre by 0.1 eV, or by 0.3 for an early metal's d and 0.7 for a metal's p."}, "notes": ["Our DFT code projects the states on free atoms' orbitals, made orthogonal by Löwdin's method, and our own script averages over energy, so counts and shares are approximate.", "A shell's centre is the mean energy of the middle 80% of its filled states, over all its element's atoms, and its marks are the means around their 10% and 90% points. Its count includes its share of the bonds, so a formally empty shell has one too.", "Energies are from the Fermi level, and states are counted down to −12 eV, or −17 for Y 4d, Ge 4s and Ge 4p. A shell may have gaps between its marks, so its centre is a mean and needn't be a level. Weight in a distant band can pull a mark far out, and the centre too.", "Densities of states are of both spins, and are converged to about 5%, except beside narrow peaks and in dips. Those at the Fermi level are averaged over about 0.1 eV, so beside a steep edge they take in its tail.", "The rest of the states lies in shells that aren't named, such as most elements' outer s, or in no orbital, as between the atoms. Most metals' empty p shells aren't projected on, so their neighbours' counts and shares take in part of that weight.", "The d shell of Y is wide enough to take in part of the neighbours' states, so its weight in the filled states and at the Fermi level can be too high.", "These states are calculated without spin–orbit coupling, which would split Pt 5d."], "values": {"filled_shells": {"Y 4d": {"electrons_per_atom": 2.0, "centre_eV": -2.92, "lower_mark_eV": -6.3, "upper_mark_eV": -0.4}, "Pt 5d": {"electrons_per_atom": 9.0, "centre_eV": -3.87, "lower_mark_eV": -5.3, "upper_mark_eV": -2.3}, "Ge 4s": {"electrons_per_atom": 1.4, "centre_eV": -9.14, "lower_mark_eV": -10.3, "upper_mark_eV": -3.3}, "Ge 4p": {"electrons_per_atom": 3.1, "centre_eV": -3.33, "lower_mark_eV": -6.0, "upper_mark_eV": -0.7}}, "states_at_the_fermi_level_per_eV_per_atom": 0.53, "mean_states_per_eV_per_atom_in_ranges_from_the_fermi_level": {"−1.5 to 0 eV": 0.45, "−0.3 to 0 eV": 0.47, "0 to 0.3 eV": 0.51, "0 to 1.5 eV": 0.68}, "shares_at_the_fermi_level_percent": {"Y 4d": 56, "Pt 5d": 12, "Ge 4p": 12, "Ge 4s": 2, "the rest": 18}, "states_at_the_fermi_level_per_eV_per_atom_of_its_element": {"Y 4d": 0.75, "Pt 5d": 0.16, "Ge 4s": 0.042, "Ge 4p": 0.31}}, "structure": {"cell": {"a": 9.709, "b": 5.586, "c": 7.784, "beta": 106.01}, "sites": [["Y", "8f", 0.153, 0.1328, 0.1532], ["Pt", "8f", 0.1295, 0.378, 0.4903], ["Ge", "4e", 0, 0.6892, 0.25]], "relaxed_in": "r²SCAN", "starting_structure": "a calculated one from the Alexandria database"}, "ground_state": {"method": "r²SCAN", "program": "our DFT code", "energy_above_hull_meV_per_atom": 98, "magnetic_order": "none"}, "notes_on_the_results": {"notes": ["Within 1.5 eV of the Fermi level the density of states, per eV and atom and averaged over about 0.1 eV, is highest (0.93) at +0.50 eV. Within 1.5 eV of the Fermi level it is lowest (0.27) at −1.40 eV."]}, "run_times": {"this_property": ["Our DFT code, r²SCAN single point with density of states (10 atoms, 320 k-points, 1,764-point k-mesh for the density of states): 78 s on 16 vCPUs (Intel Xeon)."]}}